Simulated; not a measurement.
{"formula": "NaMg2CoH8", "space_group": "P-3m1", "property": "relaxed structure and formation energy", "method": {"name": "r²SCAN", "program": "dft", "known_error": "On compounds other than oxides and halides in our tests, it missed measured formation enthalpies by 0.06 eV per atom and volumes by 1.6% on average. Its competing phases and elements may have used any of our builds. Put on one zero, their energies agreed within 0.13 meV per atom in nine of ten, but about one magnetic run in fifty ended in another state."}, "notes": ["A learned potential took the relaxation's first steps, and DFT finished it. No distortion of lower symmetry was looked for, except any that an order of spins or orbitals brings, so the crystal may be unstable against one.", "The hull is built from a list of measured and predicted phases of these elements, in the same method. Most of those were relaxed by a learned potential and then loosely by DFT, which in a few left the potential's cell as it was.", "In our tests the cohesive energies of 22 transition metals missed by 0.4 eV per atom on average, and a compound carries its elements' errors in proportion.", "The formation energy leaves out zero-point energy, which matters with so much hydrogen.", "A label such as H1 counts that element's sites, in the structure's order.", "Our list of phases has no other structure of this formula, so none was compared.", "The gap in r²SCAN is typically 20 to 30% too narrow, by our tests."], "structure": {"cell": {"a": 4.336, "c": 7.314}, "sites": [["Na", "1a", 0, 0, 0], ["Mg", "2d", "1/3", "2/3", 0.3585], ["Co", "1b", 0, 0, 0.5], ["H", "2d", "1/3", "2/3", 0.1129], ["H", "6i", 0.1606, 0.8394, 0.623]], "relaxed_in": "r²SCAN", "before_relaxation": {"source": "a calculated one from the Alexandria database", "space_group": "P-3m1", "cell": {"a": 4.359, "c": 6.989}, "sites": [["Na", "1a", 0, 0, 0], ["Mg", "2d", "1/3", "2/3", 0.3554], ["Co", "1b", 0, 0, 0.5], ["H", "2d", "1/3", "2/3", 0.0986], ["H", "6i", 0.161, 0.839, 0.6311]]}}, "values": {"formation_energy_eV_per_atom": -0.256, "energy_above_hull_meV_per_atom": 32, "cohesive_energy_eV_per_atom": 2.58, "band_gap_eV": 2.07, "gap_is_direct": false, "least_direct_gap_eV": 2.83, "density_g_per_cm3": 1.93, "volume_Å3_per_atom": 9.92, "magnetic_order": "none", "dimensions_of_bonding": 3, "is_polar": false, "nearest_neighbours_Å": {"Co–H": 1.5, "Mg–H": 1.8, "Na–H": 2.64}, "neighbours": {"Na": "12 H (6 at 2.64 and 6 at 3.01 Å)", "Mg": "10 H (1 at 1.80, 6 at 2.17 and 3 at 2.33 Å)", "Co": "6 H at 1.50 Å [CoH₆ octahedron]", "H1": "1 Mg at 1.80 Å and 3 Na at 2.64 Å", "H2": "1 Co at 1.50 Å, 3 Mg (2 at 2.17 and 1 at 2.33 Å) and 1 Na at 3.01 Å"}, "shortest_distances_of_other_pairs_Å": {"Mg–Co": 2.71, "Mg–Mg": 3.25, "Na–Mg": 3.63, "Na–Co": 3.66}, "lowest_mixture_of_other_formulas": [{"formula": "NaMgCoH6", "space_group": "F-43m", "share_of_atoms": 0.75, "formation_energy_eV_per_atom": -0.297, "structure_is_from": "our own calculations"}, {"formula": "MgH2", "space_group": "P4_2/mnm", "share_of_atoms": 0.25, "formation_energy_eV_per_atom": -0.265, "structure_is_from": "the Materials Project"}], "energy_above_that_mixture_meV_per_atom": 32}, "notes_on_the_results": {"notes": ["Through its 12 H, Na shares faces with 6 Mg and 2 Co, edges with 6 Na, and corners with 6 Mg. Through its 10 H, Mg shares faces with 3 Na, 3 Mg and 3 Co, and corners with 3 Na and 6 Mg. Through its 6 H, Co shares faces with 2 Na and 6 Mg.", "The formation energy is relative to bcc Na, hcp Mg, ferromagnetic fcc Co (lower in r²SCAN than its usual form) and H₂ molecules.", "No moments survive from a start with parallel spins.", "The band gap is indirect, from Γ to M. The least direct gap lies at a point near k = (0.41, 0, 0.17). Here k is in the reciprocal axes of the conventional cell."]}, "run_times": {"relaxation_and_ground_state": ["The learned potential PET-OMat, first guess at the structure, which DFT may not use (12 atoms): 13 s on 4 vCPUs (AMD EPYC).", "r²SCAN single point (12 atoms, 81 k-points, spin-polarised): 7 s on 4 vCPUs (Intel Xeon).", "r²SCAN relaxation (12 atoms, 81 k-points, 8 steps): 13 s on 4 vCPUs (Intel Xeon).", "r²SCAN relaxation (12 atoms, 375 k-points, 2 steps): 13 s on 16 vCPUs (Intel Xeon).", "r²SCAN single point with band energies, 3 runs (12 atoms, 108 k-points): from 6 s (bands at 12 k-points) to 9 s (bands at 69 k-points) on 4 vCPUs (Intel Xeon), summing to 22 s.", "Together these used 7.1 vCPU-minutes."]}}